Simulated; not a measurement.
{"formula": "C6H11BrN2O", "space_group": "P-1", "property": "band gap under pressure", "method": {"name": "r²SCAN+rVV10, from cells of slightly less and more volume with the shape and atoms relaxed, at 0 K", "program": "dft", "known_error": "In our tests of r²SCAN on nine mostly stiff crystals without moments, the gap's dE/d ln V was on average 1.0 eV from the measured one and its dE/dP 7 meV per GPa, though a soft crystal's error per GPa can be many times that."}, "notes": ["Its molecules, chains or layers are only weakly bound to one another, so the modulus, and any slope per GPa, is rough.", "The remaining notes are on the crystal's structure and ground state.", "In a crystal of molecules, the gap in r²SCAN+rVV10 was typically 35 to 45% narrower than by G₀W₀ in our tests."], "values": {"gap_slope_with_pressure_meV_per_GPa": -202, "gap_slope_with_log_volume_eV": 2.54, "least_direct_gap_slope_with_log_volume_eV": 1.62, "hydrostatic_bulk_modulus_GPa": 12.6}, "structure": {"cell": {"a": 6.849, "b": 7.972, "c": 8.335, "alpha": 106.16, "beta": 110.39, "gamma": 96.93}, "sites": [["C", "2i", 0.192, 0.2851, 0.5073], ["C", "2i", 0.2073, 0.4789, 0.3364], ["C", "2i", 0.2676, 0.4275, 0.6662], ["C", "2i", 0.2816, 0.631, 0.4986], ["C", "2i", 0.3107, 0.6018, 0.6594], ["C", "2i", 0.3198, 0.8143, 0.487], ["H", "2i", 0.1013, 0.2022, 0.232], ["H", "2i", 0.143, 0.3785, 0.0668], ["H", "2i", 0.1471, 0.146, 0.4954], ["H", "2i", 0.1735, 0.8344, 0.3933], ["H", "2i", 0.2266, 0.6115, 0.1619], ["H", "2i", 0.4786, 0.8193, 0.0973], ["H", "2i", 0.2881, 0.4047, 0.7925], ["H", "2i", 0.2686, 0.8819, 0.0517], ["H", "2i", 0.3666, 0.717, 0.7839], ["H", "2i", 0.3715, 0.9165, 0.6212], ["H", "2i", 0.4405, 0.8335, 0.4319], ["O", "2i", 0.3318, 0.7884, 0.0879], ["N", "2i", 0.1647, 0.3132, 0.3484], ["N", "2i", 0.1725, 0.4923, 0.1737], ["Br", "2i", 0.1752, 0.0953, 0.892]], "relaxed_in": "r²SCAN+rVV10", "starting_structure": "a measured one from the Crystallography Open Database"}, "ground_state": {"method": "r²SCAN+rVV10", "program": "dft", "energy_above_hull_meV_per_atom": 113, "band_gap_eV": 3.07, "magnetic_order": "none"}, "notes_on_the_results": {"notes": ["With 2% less and more volume (steps of 0.02 in ln V), and the shape and atoms relaxed, the pressure changes by +0.27 and −0.23 GPa, which is a bulk modulus of 12.6 GPa. Each 1% of volume changes a by 0.36%, b by 0.33% and c by 0.16%, and the angles too.", "The r²SCAN+rVV10 gap changes by −49 meV when squeezed and by +52 meV when stretched, so dE/d ln V is 2.54 eV and dE/dP is −202.2 meV per GPa.", "The least direct gap changes by −33 meV when squeezed and by +32 meV when stretched, so its dE/d ln V is 1.62 eV and its dE/dP is −128.7 meV per GPa."]}, "run_times": {"this_property": ["r²SCAN+rVV10 relaxation in a fixed cell, 11 runs (42 atoms, 96 k-points): from 14 s (2 steps) to 1.8 min (10 steps) on 16 vCPUs, summing to 9.7 min.", "r²SCAN+rVV10 single point with band energies, 3 runs (42 atoms, 36 k-points): from 15 s to 17 s (both of those: bands at 54 k-points) on 16 vCPUs (Intel Xeon), summing to 49 s.", "Together these used 2.8 vCPU-hours."]}}